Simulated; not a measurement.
{"formula": "Ge", "space_group": "Fd-3m", "property": "the elastic constants, and the bulk, shear and Young's moduli, in a hybrid", "method": {"name": "small strains in a hybrid, starting from the crystal as relaxed in r²SCAN0", "program": "dft", "run_in": "r²SCAN0", "as_run": ["The DFT code strained the relaxed crystal in r²SCAN0. Its stresses are corrected for a coarse k-mesh by runs of r²SCAN."], "in_general": "The crystal is strained slightly along each independent direction, in the hybrid that relaxed it and its own magnetic order. Each cell's atoms are relaxed on a coarse k-mesh, and r²SCAN's change of stress on a fine one corrects for that, except in a magnetic or correlated insulator, or where a strain nearly closes r²SCAN's gap. The moduli are Hill's means at 0 K. The DFT code relaxes the crystal and each strained cell's atoms, and gives the stresses. Our own scripts combine them and fit the constants."}, "notes": ["The DFT code strained the relaxed crystal in r²SCAN0. Its stresses are corrected for a coarse k-mesh by runs of r²SCAN."], "values": {"bulk_modulus_in_GPa": 80, "shear_modulus_in_GPa": 62, "Young's_modulus_in_GPa": 147}, "structure": {"origin_choice": 2, "cell": {"a": 5.639}, "sites": [["Ge", "8a", 0.125, 0.125, 0.125]], "relaxed_in": "r²SCAN0", "starting_structure": "a measured one from the Crystallography Open Database"}, "notes_on_the_results": {"notes": ["Elastic constants in GPa (atoms relaxed under strains of about 1%): C₁₁ = 141, C₁₂ = 49.3, C₄₄ = 75.3.", "A polycrystal, by Hill's mean: bulk modulus 79.7 GPa, shear modulus 61.6 GPa, Young's modulus 147 GPa, Poisson's ratio 0.19.", "Held at the hybrid's lattice and not its own, and with its atoms relaxed, r²SCAN gives a bulk modulus of 77.8 GPa and a shear modulus of 56.6 GPa."]}, "run_times": {"this_calculation": ["r²SCAN relaxation in a fixed cell for the elastic constants (2 atoms, 21×21×21 k-mesh, 1 step): 7 s on 4 vCPUs (AMD EPYC).", "r²SCAN relaxation in a fixed cell for the elastic constants, 2 runs (2 atoms, 21×21×21 k-mesh, 2 steps): 9 to 21 s each on 16 vCPUs (AMD EPYC).", "r²SCAN0 relaxation in a fixed cell for the elastic constants, 2 runs (2 atoms, 6×6×6 k-mesh, 2 steps): 32 to 34 s each on 16 vCPUs (AMD EPYC).", "r²SCAN single point for the elastic constants, 4 runs (2 atoms): from 2 s (6×6×6 k-mesh) to 21 s (21×21×21 k-mesh) on 4 vCPUs (Intel Xeon), summing to 44 s.", "Together these used 29 vCPU-minutes."]}}